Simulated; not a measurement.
{"what": "Decomposition of Pt(PF3)4 in the gas", "formula": "PtP4F12", "about": "The first step by which one uncharged molecule falls into two, in the gas, which competes with atomic layer deposition. Routes of several steps, chains of radicals, reactions between molecules and those on surfaces weren't searched, and any of them can be far faster. The molecule is a precursor, a co-reactant or a possible by-product of a cycle that deposits a conductor, and may never have been made. Formulas show which atoms are joined, and no multiple bonds.", "method": {"program": "The DFT code, in Gaussian basis sets, with all electrons and scalar relativity (X2C), but for the values that are marked as in plane waves.", "search": "The learned potential OrbMol-v2 searched each species' shapes, conformers and spins. It also ranked the breaking of every bond outside a ring, and the usual eliminations, in which an atom or group moves through a ring of up to six to another that then leaves. It sought the saddles of up to six with low products. DFT followed the loss of each ligand from a metal, and what the potential found likeliest of the rest. Retro-ene steps, those that break two bonds of a ring, and most within one alkyl group weren't searched.", "structures": "The lowest few forms of each low spin, and the saddles, were relaxed in PBE0-D3(BJ), which also gave the harmonic vibrations. That used x2c-TZVPPall on C and H, and the energies' basis on other atoms.", "energies": "Single points on those structures, each with a search for lower electronic states, in x2c-TZVPPall (quadruple zeta from K on) with added diffuse functions, and with no counterpoise correction. Open shells are unrestricted, and so is a singlet where that lowers it. Each species has the spin that is lowest in ωB97M-V, which is the main method, and a saddle has the molecule's. ωB97M(2) is a double hybrid, which can fail badly for a partly filled d shell.", "CCSD(T)": "On restricted Hartree–Fock orbitals, in x2c-TZVPPall, plus MP2's change on going to x2c-QZVPPall with added diffuse functions. Hf to Hg instead have cc-pwCVTZ-PP and cc-pwCVQZ-PP, with core potentials. The valence is correlated, with any shells just under it. It isn't extrapolated to a complete basis.", "plane_waves": "Four functionals that are used on metals' surfaces are shown for comparison, and enter no rate. They are PAW single points on the same structures and spins, with 10 Å or more between periodic images, and cutoffs centred on 510 or 570 eV. RPBE has no dispersion, and optB88-vdW is close kin to rev-vdW-DF2, so their agreement shows little.", "thermal_terms": "An ideal gas of rigid rotors with unscaled harmonic vibrations, in one conformer. The entropy of modes under about 100 cm⁻¹ is damped by Grimme's formula. All the methods share these terms, and the spin–orbit shift.", "charges_and_bond_orders": "Intrinsic charges come from the DFT code's own form of intrinsic atomic orbitals, and bond orders are Wiberg–Mayer indices in similar orbitals.", "rates": "A channel with a saddle has transition-state theory's rate, with no tunnelling. One without is a rough ceiling, as no path was calculated: the equilibrium constant, times the rate at which its products would rejoin at every collision of hard spheres 5 Å across. That ceiling and kT/h cap every channel. A barrier to rejoining, a change of spin or the need to line up can make the real rate lower by powers of ten. Each is then slowed to 100 Pa of N2 by Lindemann and Hinshelwood's formula, with strong collisions and harmonic states. They're forward rates alone, and an error of 10 kJ/mol changes one 8-fold at 300 °C. The shared entropies' error can be tenfold too, and isn't in the spread."}, "check_against_measurements": "On 25 measured binding enthalpies of neutral ligands (mostly CO on transition metals, and amines and ethers on group 13), ωB97M-V is off by a mean of 13 kJ/mol (12%), and misses the marks that were set beforehand. Those had too few cases like this molecule's fastest channel to check it. Against 5 measured rates of silanes' and aluminium alkyls' eliminations at high pressure, the rates were off by a mean factor of 18.1 in ωB97M-V, 19.8 in PBE0-D3(BJ) and 86.0 in r²SCAN-D4. As free-energy barriers, in ωB97M-V, 8 differences between them of over 0.2 eV (0.68 on average) were 29% off, and 100% had the right sign. So ωB97M-V missed our pass mark (tenfold, with differences under 50% off and 85% right in sign). No transition metal's rate was checked, nor the slowing at low pressure.", "searched": {"starts_of_the_molecule": 20, "channels_ranked_by_the_learned_potential": 4, "saddles_sought": 0, "saddles_that_it_found": 0}, "channels": [{"reaction": "Pt(PF3)4 → Pt(PF3)3 + PF3", "how": "a ligand leaves the metal", "products_less_the_molecule": {"enthalpy_at_298_K_kJ_per_mol": {"ωB97M-V": 114.6, "PBE0-D3(BJ)": 123.1, "r²SCAN-D4": 128.2, "ωB97M(2)": 123.6, "CCSD(T)": 111.8}, "agreement": "They agree on its sign, and span 16 kJ/mol, or 14% of ωB97M-V's.", "the_same_in_plane_waves": {"rev-vdW-DF2": 93.1, "r²SCAN+rVV10": 129.5, "optB88-vdW": 89.0, "RPBE": 53.7}, "spin–orbit_shift_within_those_kJ_per_mol (self-consistent two-component PBE0's)": 0.9, "PBE0-D3(BJ)_entropy_at_298_K_and_1_bar_J_per_mol_K": 206}, "ceiling_on_the_forward_rate_at_300_°C": {"log10_per_s_in_100_Pa_of_N2": {"ωB97M-V": 6.7, "PBE0-D3(BJ)": 6.6, "r²SCAN-D4": 6.5, "ωB97M(2)": 6.6, "CCSD(T)": 6.7}, "in_ωB97M-V": {"at_high_pressure": {"log10_per_s": 10.2, "Arrhenius_energy_kJ_per_mol": 115, "log10_of_the_prefactor_per_s": 20.7}, "log10_of_the_share_of_10_Pa_of_this_reactant_that_this_step_alone_would_split_at_equilibrium": 0.0}}}], "these_channels_together": {"conditions": "10 Pa of the vapour in 100 Pa of N2. In ωB97M-V at 300 °C the fastest is Pt(PF3)4 → Pt(PF3)3 + PF3, which has only a ceiling. It's for single molecules, with no oligomer counted.", "fastest_of_them_at_300_°C": "the same in every method", "log10_of_the_ceiling_on_the_forward_rate_per_s": {"100 °C": {"ωB97M-V": 4.4, "PBE0-D3(BJ)": 3.3, "r²SCAN-D4": 2.6, "ωB97M(2)": 3.2, "CCSD(T)": 4.7}, "200 °C": {"ωB97M-V": 6.3, "PBE0-D3(BJ)": 6.0, "r²SCAN-D4": 5.8, "ωB97M(2)": 6.0, "CCSD(T)": 6.3}, "300 °C": {"ωB97M-V": 6.7, "PBE0-D3(BJ)": 6.6, "r²SCAN-D4": 6.5, "ωB97M(2)": 6.6, "CCSD(T)": 6.7}, "400 °C": {"ωB97M-V": 6.8, "PBE0-D3(BJ)": 6.7, "r²SCAN-D4": 6.7, "ωB97M(2)": 6.7, "CCSD(T)": 6.8}}, "spread_across_methods_in_powers_of_ten": {"100 °C": 2.1, "200 °C": 0.5, "300 °C": 0.1, "400 °C": 0.0}, "°C_at_which_the_ceiling_on_the_forward_rate_reaches_0.01_per_s": {"ωB97M-V": "under 25", "PBE0-D3(BJ)": "under 25", "r²SCAN-D4": "under 25", "ωB97M(2)": "under 25", "CCSD(T)": "under 25"}, "°C_at_which_Pt(PF3)4 → Pt(PF3)3 + PF3_alone_would_split_1%_of_10_Pa_of_its_reactant_at_equilibrium": {"ωB97M-V": 45, "PBE0-D3(BJ)": 70, "r²SCAN-D4": 80, "ωB97M(2)": 70, "CCSD(T)": 40}}, "species": [{"species": "Pt(PF3)4", "spin_in_ωB97M-V": "singlet", "in_PBE0-D3(BJ)": {"ligands": [{"ligand": "PF3", "count": 4, "distances_Å": {"Pt–P": [2.226]}, "summed_bond_order": 0.57, "intrinsic_charge_e": -0.05}], "centre's_charge_e": {"intrinsic": 0.2, "Bader": -0.48}, "dipole_moment_D": 0.0, "highest_filled_level_eV": -8.06, "orbital_gap_eV": 7.44, "zero_point_energy_kJ_per_mol": 111.4, "entropy_at_298_K_J_per_mol_K": 619, "atoms_Å": "Pt 0.000 0.000 0.000; F -2.355 -0.852 -2.121; P -1.075 0.019 -1.949; F -1.649 1.362 -2.489; F -0.326 -0.434 -3.237; F 3.274 0.216 0.063; P 2.085 -0.717 -0.309; F 2.551 -1.107 -1.743; F 2.568 -1.997 0.434; F -0.614 2.328 2.231; P 0.041 2.060 0.844; F 1.413 2.746 1.111; F -0.634 3.219 0.053; F -0.285 -2.584 2.003; P -1.050 -1.361 1.414; F -2.331 -2.109 0.942; F -1.610 -0.788 2.749"}}, {"species": "Pt(PF3)3", "spin_in_ωB97M-V": "singlet", "in_PBE0-D3(BJ)": {"ligands": [{"ligand": "PF3", "count": 3, "distances_Å": {"Pt–P": [2.208]}, "summed_bond_order": 0.63, "intrinsic_charge_e": 0.01}], "centre's_charge_e": {"intrinsic": -0.03, "Bader": -0.33}, "atoms_Å": "Pt 0.000 0.000 0.000; F -3.076 0.494 -1.021; P -2.188 0.196 0.224; F -2.950 -1.043 0.777; F -2.805 1.281 1.158; F 2.828 1.117 1.274; P 1.340 0.764 1.581; F 1.574 -0.157 2.813; F 0.984 2.086 2.325; F 2.269 -0.553 -2.317; P 0.835 -0.920 -1.825; F 0.978 -2.470 -1.828; F 0.116 -0.740 -3.197"}}, {"species": "PF3", "spin_in_ωB97M-V": "singlet", "in_PBE0-D3(BJ)": {"bond_lengths_Å": {"P–F": [1.57]}, "atoms_Å": "F 0.000 0.000 0.000; P -0.505 -0.450 -1.419; F -0.763 -1.964 -1.078; F -1.989 0.050 -1.281"}}], "relaxed_again_in_plane_waves": {"method": "From the same search, relaxed in rev-vdW-DF2 with the spin held, and with vibrations by finite differences. Its entropy is harmonic, at 1 bar, with softer modes raised to 50 cm⁻¹.", "species": [{"species": "Pt(PF3)4", "in_rev-vdW-DF2": {"spin": "singlet", "entropy_at_298_K_J_per_mol_K": 664, "wavenumbers_cm⁻¹_(imaginary_as_negative)": "17 18 18 19 39 39 51 51 51 152 152 152 199 200 200 202 202 202 215 215 215 338 338 338 345 345 352 352 352 477 477 478 501 803 803 803 824 824 825 845 845 847 847 847 896"}}]}, "run_times": ["search over shapes, conformers and spins, with the learned potential OrbMol-v2, 3 runs (4 to 17 atoms): 14 to 47 s each on 4 vCPUs (AMD EPYC, Intel Xeon).", "rev-vdW-DF2 relaxations and vibrations in plane waves, in the DFT code (17 atoms): 1,267 s on 16 vCPUs (AMD EPYC).", "single points in four functionals in plane waves, in the DFT code, 2 runs (17 atoms): 100 to 157 s each on 16 vCPUs (AMD EPYC).", "PBE0-D3(BJ) relaxations and vibrations, in the DFT code (17 atoms): 1,078 s on 16 vCPUs (AMD EPYC).", "single points in four functionals, with PBE0's charges and bond orders, in the DFT code (17 atoms): 96 s on 16 vCPUs (AMD EPYC).", "survey of the ways to fall apart, with the learned potential OrbMol-v2 (17 atoms): 81 s on 4 vCPUs (AMD EPYC).", "PBE0 single points without and with spin–orbit coupling, in the DFT code, 2 runs (13 to 17 atoms): 34 to 37 s each on 8 vCPUs (AMD EPYC).", "CCSD(T) in a triple-zeta basis, and MP2 in a quadruple-zeta one, in the DFT code, 2 runs (13 to 17 atoms): 38 to 59 s each on one H200.", "PBE0-D3(BJ) relaxations and vibrations, in the DFT code (13 atoms): 1,563 s on 8 vCPUs (AMD EPYC).", "single points in four functionals, with PBE0's charges and bond orders, in the DFT code (13 atoms): 190 s on 8 vCPUs (AMD EPYC).", "single points in four functionals in plane waves, in the DFT code, 2 runs (4 to 13 atoms): 48 to 170 s each on 8 vCPUs (AMD EPYC).", "PBE0-D3(BJ) relaxations and vibrations, in the DFT code (4 atoms): 19 s on 4 vCPUs (AMD EPYC).", "single points in four functionals, with PBE0's charges and bond orders, in the DFT code (4 atoms): 13 s on 4 vCPUs (AMD EPYC).", "PBE0 single points without and with spin–orbit coupling, in the DFT code (4 atoms): 4 s on 4 vCPUs (AMD EPYC).", "CCSD(T) in a triple-zeta basis, and MP2 in a quadruple-zeta one, in the DFT code (4 atoms): 8 s on 4 vCPUs (AMD EPYC)."]}